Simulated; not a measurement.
{"formula": "Na4FeO3", "space_group": "Cc", "property": "electronic permittivity and Born charges", "method": {"name": "HSE06 perturbation theory, with the ions held, on the structure from r²SCAN+U (U = 2.5 eV on Fe), in its magnetic order and averaged over that order's domains", "program": "dft", "known_error": "In our tests of HSE06 on 15 magnetic insulators, beside four in which it gave no value or didn't finish, the electronic permittivity was typically 6% from the measured one, and no crystal's mean error was much over 10%, except in two compounds of Eu, whose values were 20 and 51% too high."}, "notes": ["The indices and the reflectance, at normal incidence, hold well below the gap and above the vibrations, and the polarisability is by Clausius and Mossotti's relation. A single permittivity is a mean over directions, and the single index and the reflectance follow from the mean electronic permittivity. The principal indices are listed lowest first, and the birefringence is their spread.", "Tensors have x along a and y in the plane of a and b, and a Born tensor is that of the atom at its site's listed position, with a row for each direction of the field. An element's sites are numbered in the structure's order.", "The structure's stability wasn't tested in HSE06.", "The remaining notes are on the crystal's structure and ground state.", "In our tests on oxides, the gap in r²SCAN with a U missed measured ones by 0.5 eV on average, and was about as often too wide as too narrow.", "r²SCAN+U can choose the wrong magnetic order, or give one to a crystal that really has none."], "caution": "The crystal's structure or ground state is in some doubt; see the notes after the results.", "values": {"electronic_permittivity": 2.98, "refractive_index": 1.73, "principal_refractive_indices": [1.693, 1.707, 1.778], "birefringence": 0.084, "reflectance_below_the_gap": 0.071, "electronic_polarisability_Å3_per_formula_unit": 11.2, "electronic_permittivity_tensor": [[2.99, 0, -0.11], [0, 2.87, 0], [-0.11, 0, 3.08]], "born_charges_e": [{"site": "Na1", "mean": 1.02, "tensor": [[0.96, -0.13, -0.02], [-0.07, 1.03, 0.03], [-0.03, 0.04, 1.07]]}, {"site": "Na2", "mean": 1.04, "tensor": [[1.06, -0.13, -0.08], [-0.05, 1.04, -0.05], [-0.09, -0.02, 1.03]]}, {"site": "Na3", "mean": 0.98, "tensor": [[1.05, -0.14, 0.05], [-0.07, 0.86, 0.03], [0.08, 0, 1.02]]}, {"site": "Na4", "mean": 1.05, "tensor": [[1.02, -0.08, 0.02], [-0.03, 1.1, 0.04], [0, -0.04, 1.01]]}, {"site": "Fe", "mean": 1.08, "tensor": [[1.43, 0.51, 1.09], [0.51, 1.61, -0.54], [1.07, -0.6, 0.22]]}, {"site": "O1", "mean": -1.74, "tensor": [[-1.94, 0.28, -0.5], [0.33, -1.73, 0.33], [-0.42, 0.33, -1.55]]}, {"site": "O2", "mean": -1.69, "tensor": [[-2.07, -0.43, -0.52], [-0.47, -1.57, -0.05], [-0.56, -0.1, -1.44]]}, {"site": "O3", "mean": -1.74, "tensor": [[-1.51, -0.44, -0.04], [-0.46, -2.34, 0.35], [-0.05, 0.42, -1.36]]}]}, "structure": {"cell": {"a": 10.924, "b": 5.774, "c": 8.154, "beta": 113.62}, "sites": [["Na", "4a", 0, 0.1558, 0], ["Na", "4a", 0.0754, 0.2884, 0.6844], ["Na", "4a", 0.174, 0.1604, 0.4002], ["Na", "4a", 0.2698, 0.3377, 0.086], ["Fe", "4a", 0.4032, 0.148, 0.7851], ["O", "4a", 0.0673, 0.4989, 0.9254], ["O", "4a", 0.2331, 0.0105, 0.6881], ["O", "4a", 0.4468, 0.4499, 0.7367]], "relaxed_in": "r²SCAN+U (U = 2.5 eV on Fe)", "starting_structure": "a calculated one from the Materials Project"}, "ground_state": {"method": "r²SCAN+U", "program": "dft", "energy_above_hull_meV_per_atom": 0, "magnetic_order": "antiferromagnetic"}, "notes_on_the_results": {"notes": ["The remaining notes are on the crystal's structure and ground state.", "The lowest calculated mixture of competing phases rests on the fitted energy of Fe, with which that metal's compounds are usually off by 0.1 eV for each of its atoms, and seldom by over 0.3. Alloys and other metal-rich compounds of Fe are left out in r²SCAN+U, and one of them might lower the mixture."]}, "run_times": {"this_property": ["HSE06 single point (32 atoms, 12 k-points, spin-polarised): 6.2 min on 16 vCPUs (AMD EPYC).", "HSE06 DFPT permittivity and Born charges with their ground state (32 atoms, 12 k-points, further k-points of its own for the field's response, spin-polarised): 14 min on 32 vCPUs (Intel Xeon).", "Together these used 9.0 vCPU-hours."]}}